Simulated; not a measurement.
{"formula": "RuHCl6", "space_group": "C2/m", "property": "magnetic ground state among collinear orders", "method": {"name": "r²SCAN+rVV10", "program": "dft", "known_error": "On insulators without a U in our tests, it told rightly whether a magnet has a net moment or is an antiferromagnet in 124 of 135, missed measured ordered moments by 0.4 μB on average, and gave an order to 9 of 22 that really have none. Its competing phases and elements may have used any of our builds. Put on one zero, their energies agreed within 0.13 meV per atom in nine of ten, but about one magnetic run in fifty ended in another state."}, "notes": ["The moments are spins alone, and a site's is that within a sphere whose radius is about 0.4 of its atom's shortest bond. That holds only a third to three quarters of a 4d or 5d ion's spin.", "A label such as Cl2 counts that element's sites, in the structure's order.", "Without a U, the gap in r²SCAN+rVV10 of a compound with moments on an open d shell can be several times too narrow."], "caution": "Some of these results are doubtful; see the notes after them.", "values": {"magnetic_order": "antiferromagnetic", "kind_of_order_is_decided_in_this_method": true, "net_moment_μB_per_formula_unit": 0.0, "site_moments_μB": {"Ru": [1.61, -1.61], "Cl2": [0.16, -0.16]}, "list_of_orders": [{"order": "the ground state's order (spins opposed in all of the Ru–Ru pairs at 6.02 Å and all at 6.06 Å)", "energy_meV_per_magnetic_atom": -30}, {"order": "spins opposed in none of the Ru–Ru pairs at 6.02 Å and all at 6.06 Å", "energy_meV_per_magnetic_atom": -22}, {"order": "spins opposed in none of the Ru–Ru pairs at 6.02 Å and half at 6.06 Å", "energy_meV_per_magnetic_atom": -18.2}, {"order": "spins opposed in all of the Ru–Ru pairs at 6.02 Å and half at 6.06 Å", "energy_meV_per_magnetic_atom": -14.7}, {"order": "parallel spins", "energy_meV_per_magnetic_atom": 0}]}, "structure": {"cell": {"a": 6.152, "b": 10.408, "c": 6.015, "beta": 113.14}, "sites": [["Ru", "2a", 0, 0, 0], ["H", "2c", 0, 0, 0.5], ["Cl", "4i", 0.2157, 0, 0.7473], ["Cl", "8j", 0.2429, 0.1542, 0.235]], "relaxed_in": "r²SCAN+rVV10", "starting_structure": "a calculated one from the Alexandria database"}, "ground_state": {"method": "r²SCAN+rVV10", "program": "dft", "energy_above_hull_meV_per_atom": 31}, "notes_on_the_results": {"notes": ["By their coarse meshes of k-points, the list's energies can be several meV off.", "Spins are opposed in all of the Ru–Ru pairs at 6.02 Å and in all at 6.05 Å. With its spins parallel, the net moment is 3.00 μB per formula unit, which counts the spin outside the spheres too.", "This is the lowest state found from 11 collinear starts. The list's distances and energies, per Ru, are from rougher runs with fewer k-points, on the structure relaxed from parallel spins. With the two compared states relaxed and with the full k-points, this state lies 31 meV per Ru below parallel spins. The list leaves out further states, from −11.3 up.", "The ground state leaves out spin–orbit coupling, which is strong on Ru, and can change or remove the moments, and with them the order and any gap."]}}